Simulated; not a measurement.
{"formula": "HoAg2In", "space_group": "Fm-3m", "property": "orbital make-up of the electronic states", "method": {"name": "r²SCAN, with Löwdin's projections of the states", "program": "our DFT code", "known_error": "In our tests on 61 crystals, our DFT code and VASP agreed within 0.05 eV on a centre and 1 point on a share nine times in ten, but another choice of orbitals often changes a share by 10 to 60% of itself, and typically moves a centre by 0.1 eV, or by 0.3 for an early metal's d and 0.7 for a metal's p."}, "notes": ["Our DFT code projects the states on free atoms' orbitals, made orthogonal by Löwdin's method, and our own script averages over energy, so counts and shares are approximate.", "A shell's centre is the mean energy of the middle 80% of its filled states, over all its element's atoms, and its marks are the means around their 10% and 90% points. Its count includes its share of the bonds, so a formally empty shell has one too.", "Energies are from the Fermi level, and states are counted down to −12 eV, or −17 for Ho 5d, In 5s and In 5p. A shell may have gaps between its marks, so its centre is a mean and needn't be a level. Weight in a distant band can pull a mark far out, and the centre too.", "Densities of states are of both spins, and are converged to about 5%, except beside narrow peaks and in dips. Those at the Fermi level are averaged over about 0.1 eV, so beside a steep edge they take in its tail.", "The rest of the states lies in shells that aren't named, such as most elements' outer s, or in no orbital, as between the atoms. Most metals' empty p shells aren't projected on, so their neighbours' counts and shares take in part of that weight.", "The d shell of Ho is wide enough to take in part of the neighbours' states, so its weight in the filled states and at the Fermi level can be too high.", "These states are calculated without spin–orbit coupling, which would split In 5p.", "The remaining notes are on the crystal's structure and ground state.", "Ho is calculated as trivalent, with its 4f electrons held in the core, so their moment and levels are left out. Its PAW file is pslibrary's, regenerated with an added f projector that was set by agreement with VASP."], "values": {"filled_shells": {"Ho 5d": {"electrons_per_atom": 2.3, "centre_eV": -2.41, "lower_mark_eV": -6.2, "upper_mark_eV": -0.3}, "Ag 4d": {"electrons_per_atom": 9.7, "centre_eV": -5.29, "lower_mark_eV": -5.8, "upper_mark_eV": -4.5}, "In 5s": {"electrons_per_atom": 1.2, "centre_eV": -6.06, "lower_mark_eV": -7.7, "upper_mark_eV": -2.2}, "In 5p": {"electrons_per_atom": 2.7, "centre_eV": -2.53, "lower_mark_eV": -5.8, "upper_mark_eV": -0.5}}, "states_at_the_fermi_level_per_eV_per_atom": 0.33, "mean_states_per_eV_per_atom_in_ranges_from_the_fermi_level": {"−1.5 to 0 eV": 0.45, "−0.3 to 0 eV": 0.35, "0 to 0.3 eV": 0.28, "0 to 1.5 eV": 0.27}, "shares_at_the_fermi_level_percent": {"Ho 5d": 55, "In 5p": 25, "Ag 4d": 7, "In 5s": 1, "the rest": 12}, "states_at_the_fermi_level_per_eV_per_atom_of_its_element": {"Ho 5d": 0.72, "Ag 4d": 0.046, "In 5s": 0.019, "In 5p": 0.32}}, "structure": {"cell": {"a": 6.911}, "sites": [["Ho", "4a", 0, 0, 0], ["Ag", "8c", 0.25, 0.25, 0.25], ["In", "4b", 0.5, 0.5, 0.5]], "relaxed_in": "r²SCAN", "starting_structure": "a measured one from the Crystallography Open Database"}, "ground_state": {"method": "r²SCAN", "program": "our DFT code", "energy_above_hull_meV_per_atom": 0, "magnetic_order_without_4f_moments": "none"}, "notes_on_the_results": {"notes": ["Within 1.5 eV of the Fermi level the density of states, per eV and atom and averaged over about 0.1 eV, is highest (0.56) at −0.50 eV. Within 1.5 eV of the Fermi level it is lowest (0.20) at +0.60 eV."]}, "run_times": {"this_property": ["Our DFT code, r²SCAN single point with density of states (4 atoms, 9×9×9 k-mesh, 17×17×17 k-mesh for the density of states): 13 s on 4 vCPUs (AMD EPYC)."]}}